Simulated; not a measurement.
{"formula": "Ru2SnSi", "space_group": "P4/mmm", "property": "optical response and colour of a metal", "method": {"name": "r²SCAN", "program": "dft", "known_error": "In our tests on 21 metals, its reflectance near 633 nm missed the measured one by 4 percentage points in the median, but by 19 to 28 in copper, TiN and AuAl₂, and in an earlier test by 38 in VN."}, "notes": ["The spectrum is that of independent particles, without local fields or spin–orbit coupling. The free electrons' damping isn't calculated, but taken as 0.1 eV. The transitions between bands are smeared by 0.1 eV, and their lifetimes, which would smooth peaks and dips, are left out.", "A reflectance is a flat surface's at normal incidence, and the colour is that of its mirror reflection in daylight. They and ε are means over polarisations. The film is free-standing and has that mean ε, and the sunlight is AM1.5G. The sphere is far smaller than the wavelength, and a value for a range is a mean over photon energy.", "The lowest plasmon is taken as the first energy at which ε₁ rises through zero with an ε₂ under 2, or under 5 if that zero is sharp. The strongest peak of energy loss can lie far higher. Over 8 eV ε₁ often grazes zero, so the plasmon can be many eV wide, and another zero could have counted. Its energy hasn't been tested against measurement."], "values": {"unscreened_plasma_energy_of_free_electrons_eV": 5.27, "least_unscreened_plasma_energy_over_polarisations_eV": 4.45, "polarisation_of_plasmon_and_onset": "across c", "lowest_plasmon_eV": 20.68, "interband_onset_eV": null, "reflectance_percent": {"450 nm": 47, "550 nm": 50, "633 nm": 48, "650 nm": 48}, "permittivity_at_633_nm": {"ε1": 6.4, "ε2": 19}, "interband_ε2": {"0.5 eV": 44, "0.75 eV": 19, "1 eV": 15, "1.25 eV": 17, "1.5 eV": 16, "2 eV": 19, "3 eV": 14, "5 eV": 8.6}, "colour_CIELAB": {"L*": 76, "a*": -2, "b*": 2, "C*": 3}, "sunlight_absorbed_by_an_opaque_piece_percent": 45, "daylight_through_a_10_nm_film_percent": 23, "width_of_hyperbolic_range_eV": 0.0, "absorption_of_a_small_sphere_in_water_um2_per_um3": {"400 to 700 nm": 14, "700 to 1350 nm": 7.3}, "mean_interband_ε2_from_800_to_2500_nm": 19}, "structure": {"cell": {"a": 3.003, "c": 6.414}, "sites": [["Ru", "2g", 0, 0, 0.2824], ["Sn", "1c", 0.5, 0.5, 0], ["Si", "1d", 0.5, 0.5, 0.5]], "relaxed_in": "r²SCAN", "starting_structure": "a calculated one from the Alexandria database"}, "ground_state": {"method": "r²SCAN", "program": "dft", "energy_above_hull_meV_per_atom": 102, "magnetic_order": "none"}, "notes_on_the_results": {"notes": ["The free electrons' plasma energy is 5.27 eV (5.6 across c and 4.5 along c). The plasmon is given for light polarised across c, where the crystal conducts best. That polarisation's ε₁ first rises through zero at 1.43 eV, but with an ε₂ of 13 that is too damped to count as a plasmon. The lowest zero that is sharp, or has little loss, is the plasmon at 20.68 eV.", "Up to 8 eV, the mean ε₂ of the transitions between bands has local peaks of 20 at 2.2 eV and 15 at 7.2 eV. For light polarised across c, the ε₂ of the transitions between bands is already over 1 at 0.3 eV, the lowest energy that is looked at, so no onset is given. A clear window, in which it stays under 1 just above the plasmon, is looked for only where the plasmon lies under 5 eV.", "At 633 nm, depending on the polarisation, it reflects 46% across c and 51% along c, a contrast of 5 points.", "The absorption of a small sphere of it in water has no strong, clear peak between 0.5 and 5 eV, but rises to 37 μm² per μm³ by 5 eV. The sphere's plasmon needs ε₁ near −3.5 and a small ε₂.", "From 2.84 eV to 3.34 eV, ε₁ is negative for one polarisation and positive for another, and that is the widest of several such stretches. But to count as hyperbolic it has to be larger in size than ε₂ in both, and no such range is 0.05 eV wide. Within that stretch it comes nearest at 3.00 eV, where ε is 3.3 + 12i across c and −3.7 + 16i along c."]}, "run_times": {"this_property": ["r²SCAN single point with independent-particle optics (4 atoms, 980 k-points, 245-point k-mesh for the optics, 55 bands, k·p interpolation between the k-points): 59 s on 4 vCPUs (Intel Xeon)."]}}